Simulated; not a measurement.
{"formula": "PtP2", "space_group": "Pa-3", "property": "point defect", "of": {"defect": "P vacancy"}, "method": {"name": "HSE06 supercell at one k-point, with the atoms held where r²SCAN left them after a search in PBEsol, and corrected for its size", "program": "VASP 6.6.1, with our DFT code for the band gap and the permittivities, our DFT code for the step to the valence-band top, our DFT code for the search for higher spins, and pydefect 0.10.1 for the correction", "known_error": "This sort of defect wasn't checked systematically, but donors' levels deeper than 0.1 eV were 0.3 eV from measured ones on average, and anion vacancies' 0.5 eV. Any check of this hybrid's levels against measurement, here or in the notes, used r²SCAN's step from the supercell's highest filled level to the valence-band top. None was repeated with the hybrid's own step, which is used here. That step is calculated in our DFT code, and is taken to be the same in VASP."}, "notes": ["The remaining notes are on the crystal's structure and ground state.", "The gap in r²SCAN is typically 20 to 30% too narrow, by our tests."], "caution": "Some of these results are doubtful; see the notes after them.", "values": {"host_band_gap_eV": 1.68, "stable_charges": [1, 0, -1, -2, -3], "transition_levels": [{"charges": "+1/0", "above_valence_band_eV": 0.48, "below_conduction_band_eV": 1.2}, {"charges": "0/-1", "above_valence_band_eV": 0.83, "below_conduction_band_eV": 0.86}, {"charges": "-1/-2", "above_valence_band_eV": 1.06, "below_conduction_band_eV": 0.63}, {"charges": "-2/-3", "above_valence_band_eV": 1.34, "below_conduction_band_eV": 0.34}]}, "structure": {"cell": {"a": 5.725}, "sites": [["Pt", "4a", 0, 0, 0], ["P", "8c", 0.39, 0.39, 0.39]], "relaxed_in": "r²SCAN", "starting_structure": "a measured one from the Crystallography Open Database"}, "ground_state": {"method": "r²SCAN", "program": "our DFT code", "energy_above_hull_meV_per_atom": 0, "magnetic_order": "none"}, "notes_on_the_results": {"notes": ["Charges from +3 to −3 were calculated, in a supercell of 48 atoms whose images lie 9.9 Å apart. There, at one mean-value k-point, away from Γ, VASP relaxed 22 defect structures with PBEsol, and then, with r²SCAN, the best at each charge that the defect held. A relaxation stops, often at its first step in the second functional, once it is predicted to gain under 4 meV more in the first or 8 meV in the second, and that gain is counted. One that runs out of steps may have up to 50 meV left. The size correction (after Kumagai and Oba) uses a static permittivity of 19.9.", "VASP then ran HSE06 on six of the defect's structures and on the perfect cell, with the atoms held. Those are the states that were stable in r²SCAN or might become so, and the hybrid hasn't tested any other charge. The valence-band top is the perfect cell's highest level, moved by HSE06's own step from its k-point to the true top, and the gap of 1.7 eV is HSE06's by our DFT code. These values leave out spin–orbit coupling, which hardly changes the ground state's gap. The step from the perfect cell's highest filled level to the valence-band top is 0.64 eV, by two HSE06 runs in our DFT code on r²SCAN's structures: the perfect supercell at its one k-point, and the crystal's own cell on a k-mesh. Having only one k-point shifts that level, usually downwards through the exact exchange, and counting the step from it cancels that error.", "As the Fermi level rises through the gap, the defect's charge goes from +1 to 0, then −1, then −2, then −3. (+1/0) lies 0.48 eV above the valence-band top and 1.20 eV below the conduction-band bottom. (0/−1) lies 0.83 eV above the valence-band top and 0.86 eV below the conduction-band bottom. (−1/−2) lies 1.06 eV above the valence-band top and 0.63 eV below the conduction-band bottom. (−2/−3) lies 1.34 eV above the valence-band top and 0.34 eV below the conduction-band bottom.", "Counting from the valence-band top, the study from r²SCAN's energies, in the same gap, has (+1/0) at 0.55 eV; (0/−1) at 0.89 eV; (−1/−2) at 1.19 eV; (−2/−3) at 1.44 eV.", "At a charge of +1, its nearest P (at first 2.18 Å away) moves about 0.35 Å inwards, and its 3 nearest Pt (at first 2.40 Å away) move about 0.05 Å outwards. At a charge of 0, with one unpaired electron and 33% of the atoms' spin on one Pt, its nearest P (at first 2.18 Å away) moves about 0.3 Å inwards, and its 3 nearest Pt (at first 2.40 Å away) move about 0.05 Å outwards. At a charge of −1, its nearest P (at first 2.18 Å away) moves about 0.3 Å inwards, and its 3 nearest Pt (at first 2.40 Å away) move about 0.05 Å outwards. At a charge of −2, with one unpaired electron and 70% of the atoms' spin on three Pt and two P, its nearest P (at first 2.18 Å away) moves about 0.3 Å inwards, and its 3 nearest Pt (at first 2.40 Å away) move about 0.05 Å outwards. At a charge of −3, with two unpaired electrons and 55% of the atoms' spin on three Pt and one P, its nearest P (at first 2.18 Å away) moves about 0.3 Å inwards, and its 3 nearest Pt (at first 2.40 Å away) move about 0.05 Å outwards.", "Where a closed shell's last filled and first empty orbitals lay close in energy and were at least partly localised, our DFT code relaxed it in r²SCAN both without spin and as a triplet. For the charge of −1, where they lay 0.31 eV apart, the triplet lies 0.08 eV higher than the closed shell. So the spin at −1 is unsure in r²SCAN. Our DFT code then ran HSE06 on both spins, each held at its own structure in r²SCAN. In HSE06 the triplet at −1 is 0.06 eV higher than the closed shell. That is too near for HSE06 to settle the spin. No state with opposed spins and no net moment was sought.", "Each charge's spin was chosen at a k-point that splits degenerate levels, and in PBEsol unless another came close there or a triplet was run as above, so a higher one may be the true one.", "In r²SCAN another spin lay about as low at a charge of −2. The hybrid wasn't run with that spin, so such a charge may be more stable than it seems here.", "The charge −1 is stable by only 0.12 eV, which is within this method's error, so it may not be stable at all.", "The remaining notes are on the crystal's structure and ground state.", "Learned potentials relaxed some other structures of this formula and put them higher, and DFT didn't calculate them, so one may still be lower."]}, "run_times": {"this_property": ["Our DFT code, r²SCAN single point (12 atoms, 54 k-points): 6 s on 4 vCPUs (AMD EPYC).", "Our DFT code, HSE06 single point with band energies (12 atoms, 5×5×5 k-mesh, bands at 4 k-points): 63 s on 16 vCPUs (AMD EPYC).", "Our DFT code, r²SCAN single point with band energies (12 atoms, 5×5×5 k-mesh, bands at 4 k-points): 5 s on 4 vCPUs (AMD EPYC).", "Our DFT code, r²SCAN DFPT Γ-point phonons, permittivity and Born charges with their ground state (12 atoms, 5×5×5 k-mesh, 8×8×8 k-mesh for the density and further k-points of its own for the field's response): 48 s on 16 vCPUs (AMD EPYC).", "pydefect, finite-size charge corrections, 35 runs: 1 to 4 s each on 4 vCPUs, summing to 77 s.", "Our DFT code, r²SCAN relaxation of a supercell's atoms, to compare its spins, 2 runs (47 atoms, 1 k-point): 61 s (2 steps) and 3.3 min (spin-polarised, 5 steps) on 4 vCPUs (Intel Xeon).", "Our DFT code, HSE06 single point of a supercell, to compare its spins, 2 runs (47 atoms, 1 k-point): 39 s and 89 s (spin-polarised) on 4 vCPUs (Intel Xeon).", "Our DFT code, HSE06 single point of the perfect supercell for the step to the valence-band top (48 atoms, 1 k-point): 20 s on 16 vCPUs (Intel Xeon).", "Our DFT code, HSE06 single point with band edges for the step to the valence-band top (12 atoms, 125 k-points): 25 s on 16 vCPUs (Intel Xeon).", "Its runs, timed or not, include those on the perfect crystal, and the semilocal search for the defect's structures."]}}